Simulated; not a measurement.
{"formula": "LiCo2F6", "space_group": "P4_2nm", "property": "magnetic ground state among collinear orders", "method": {"name": "r²SCAN+U (U = 2.3 eV on Co)", "program": "dft", "known_error": "On oxides and halides with a U in our tests, it told rightly whether a magnet has a net moment or is an antiferromagnet in 158 of 184, missed measured ordered moments by 0.3 μB on average, and gave an order to 10 of 11 that really have none. Its competing phases and elements may have used any of our builds. Put on one zero, their energies agreed within 0.13 meV per atom in nine of ten, but about one magnetic run in fifty ended in another state."}, "notes": ["The moments are spins alone, and a site's is that within a sphere whose radius is about 0.4 of its atom's shortest bond.", "A label such as Co2 counts that element's sites, in the structure's order.", "In our tests on five chlorides and bromides, the gap in r²SCAN with a U was up to 1.5 eV too narrow. We have tested no fluoride, whose gap may be several eV too narrow.", "With a U, an order of the d orbitals can distort a crystal far more than it really does."], "caution": "Some of these results are doubtful; see the notes after them.", "values": {"magnetic_order": "antiferromagnetic", "kind_of_order_is_decided_in_this_method": true, "net_moment_μB_per_formula_unit": 0.0, "site_moments_μB": {"Co2": [2.6, -2.6], "Co1": [3.12, -3.12], "F2": [0.12, -0.12], "F1": [0.05, -0.05], "F3": [0.11, -0.11]}, "list_of_orders_from_another_structure_or_filling": [{"order": "the ground state's order (spins opposed in none of the Co–Co pairs at 3.08 Å and all at 3.59 Å)", "energy_meV_per_magnetic_atom": -28}, {"order": "spins opposed in none of the Co–Co pairs at 3.08 Å, half at 3.59 Å and half at 4.57 Å", "energy_meV_per_magnetic_atom": -16.4}, {"order": "spins opposed in none of the Co–Co pairs at 3.08 Å, half at 3.59 Å and all at 4.57 Å", "energy_meV_per_magnetic_atom": -15.9}, {"order": "spins opposed in none of the Co–Co pairs at 3.08 Å, half at 3.59 Å and none at 4.57 Å", "energy_meV_per_magnetic_atom": -14.4}, {"order": "parallel spins", "energy_meV_per_magnetic_atom": 0}, {"order": "spins opposed in all of the Co–Co pairs at 3.08 Å and all at 3.59 Å", "energy_meV_per_magnetic_atom": 0.0}]}, "structure": {"cell": {"a": 4.599, "c": 9.215}, "sites": [["Li", "2a", 0, 0, 0], ["Co", "2a", 0, 0, 0.331], ["Co", "2a", 0, 0, 0.6636], ["F", "4c", 0.1946, 0.1946, 0.1699], ["F", "4c", 0.1957, 0.1957, 0.4903], ["F", "4c", 0.2109, 0.2109, 0.8303]], "relaxed_in": "r²SCAN+U (U = 2.3 eV on Co)", "starting_structure": "a guess, made by putting other elements into another crystal's structure, and relaxing or resizing it with learned potentials"}, "ground_state": {"method": "r²SCAN+U", "program": "dft", "energy_above_hull_meV_per_atom": 0}, "notes_on_the_results": {"notes": ["By their coarse meshes of k-points, the list's energies can be several meV off.", "The runs in the list of orders had another structure, spin state or filling of the orbitals than the ground state, so their energies don't measure the coupling of its spins.", "The crystal's relaxation began in space group P4_2/mnm with 18 atoms in the primitive cell, and didn't keep that symmetry.", "Spins are parallel out to 3.07 Å, and opposed in all of the Co1–Co2 pairs at 3.60 Å and in none of the Co1–Co1 pairs at 4.60 Å. The spins form alternating (100) layers, 2.3 Å apart.", "This is the lowest state found from 15 collinear starts. The list's distances and energies, per Co, are from rougher runs with fewer k-points, on the structure to which parallel spins first relaxed. With the two compared states relaxed and with the full k-points, this state lies 36 meV per Co below parallel spins. The list leaves out further states, from +0.9 up. In the list, the states at −28, −16.4, −14.4, 0 and 0.0 are metals.", "Parallel spins gain 73 meV per Co by a distortion that changes the crystal's symmetry, to which an opposed order led, and the comparison allows for that.", "The electrons with a U may settle in several states, and this is the lowest that a search found in this cell. The orbitals with a U have less symmetry than the starting structure, and the atoms were free to follow."]}}